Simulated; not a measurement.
{"formula": "Mg2Co5AlB2", "space_group": "P4/mbm", "property": "plasma frequency and Fermi velocity", "method": {"name": "r²SCAN", "program": "The DFT code and BoltzTraP2 26.3.1", "known_error": "In our tests on 28 metals, its plasma frequencies missed the measured ones by 13% in the median and were mostly too high, most of all in the magnets Fe and FeSn, at 1.7 and 2.6 times the measured."}, "notes": ["BoltzTraP2 interpolated the bands from 672 irreducible k-points. The sums over the Fermi surface are at 300 K, without spin–orbit coupling. The plasma frequency is Drude's, unscreened. All electrons are taken to have one mean free path λ, which isn't calculated. Correlations that make electrons heavier are left out.", "The remaining notes are on the crystal's structure and ground state.", "r²SCAN puts the magnetic metals Cr, Fe and Co too low in energy beside many of their compounds, so one that has been made can seem unstable, most of all where that element is among its competing phases."], "values": {"plasma_frequency_eV": 3.48, "rms_fermi_velocity_1e5_m_per_s": 3.42, "resistivity_times_mean_free_path_1e-16_ohm_m2": 15.1, "lowest_plasma_frequency_eV": 2.53, "highest_plasma_frequency_eV": 4.84, "resistivity_times_mean_free_path_along_best_axis_1e-16_ohm_m2": 8.1, "resistivity_times_mean_free_path_along_worst_axis_1e-16_ohm_m2": 26.7}, "structure": {"cell": {"a": 8.74, "c": 2.759}, "sites": [["Mg", "4g", 0.1771, 0.6771, 0], ["Co", "2c", 0, 0.5, 0.5], ["Co", "8j", 0.0687, 0.2211, 0.5], ["Al", "2a", 0, 0, 0], ["B", "4g", 0.3776, 0.8776, 0]], "relaxed_in": "r²SCAN", "starting_structure": "a calculated one from the Alexandria database"}, "ground_state": {"method": "r²SCAN", "program": "dft", "energy_above_hull_meV_per_atom": 19, "magnetic_order": "none"}, "notes_on_the_results": {"notes": ["The plasma frequency is 2.53 eV in the ab plane and 4.84 along c, with a root mean square of 3.48. On their own k-mesh, these sums have 0.42 states per eV and atom at the Fermi level.", "The resistivity times λ is 26.7 × 10⁻¹⁶ Ω m² in the ab plane and 8.10 along c, with a harmonic mean of 15.1."]}, "run_times": {"this_property": ["r²SCAN single point with band energies, 7 runs (20 atoms, 224 k-points): from 13 s (bands at 54 k-points) to 40 s (bands at 320 k-points) on 16 vCPUs (AMD EPYC), summing to 3.0 min.", "BoltzTraP2, band interpolation and Boltzmann transport, 4 runs (20 atoms, 14 bands): from 5 s (54 irreducible k-points) to 8 s (672 irreducible k-points) on 4 vCPUs (Intel Xeon), summing to 23 s.", "Together these used 50 vCPU-minutes."]}}